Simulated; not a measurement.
{"formula": "BaGeP2", "space_group": "I-42d", "property": "relaxed structure and formation energy", "method": {"name": "r²SCAN+rVV10", "program": "dft"}, "notes": ["A learned potential took the relaxation's first steps, and DFT finished it. No distortion of lower symmetry was looked for, except any that an order of spins or orbitals brings, so the crystal may be unstable against one.", "The hull is built from a list of measured and predicted phases of these elements, in the same method. Most of those were relaxed by a learned potential and then loosely by DFT, which in a few left the potential's cell as it was.", "The formation energy is relative to bcc Ba, diamond Ge and black P (measured enthalpies usually start from red P or else from white P, which lies higher).", "Our list of phases has no other structure of this formula, so none was compared."], "caution": "Some of these results are doubtful; see the notes after them.", "structure": {"cell": {"a": 7.202, "c": 7.881}, "sites": [["Ba", "4a", 0, 0, 0], ["Ge", "4b", 0, 0, 0.5], ["P", "8d", 0.3458, 0.25, 0.125]], "relaxed_in": "r²SCAN+rVV10", "before_relaxation": {"source": "a calculated one from the Alexandria database", "space_group": "I-42d", "cell": {"a": 7.265, "c": 8.038}, "sites": [["Ba", "4a", 0, 0, 0], ["Ge", "4b", 0, 0, 0.5], ["P", "8d", 0.3457, 0.25, 0.125]]}}, "values": {"formation_energy_eV_per_atom": -0.722, "energy_above_hull_meV_per_atom": 59, "cohesive_energy_eV_per_atom": 4.07, "band_gap_eV": 0.75, "gap_is_direct": false, "least_direct_gap_eV": 0.93, "density_g_per_cm3": 4.42, "volume_Å3_per_atom": 25.55, "magnetic_order": "none", "dimensions_of_bonding": 3, "is_polar": false, "nearest_neighbours_Å": {"Ge–P": 2.33, "Ba–P": 3.23}, "neighbours": {"Ba": "8 P (4 at 3.23 and 4 at 3.63 Å)", "Ge": "4 P at 2.33 Å [GeP₄, with angles of 100 and 130°]", "P": "2 Ge at 2.33 Å (123° apart) and 4 Ba (2 at 3.23 and 2 at 3.63 Å)"}, "shortest_distances_of_other_pairs_Å": {"Ba–Ge": 3.94}, "lowest_mixture_of_other_formulas": [{"formula": "BaGe2P2", "space_group": "P4_2mc", "share_of_atoms": 0.625, "formation_energy_eV_per_atom": -0.64, "structure_is_from": "the Materials Project"}, {"formula": "BaP2", "space_group": "P2_1/c", "share_of_atoms": 0.375, "formation_energy_eV_per_atom": -1.016, "structure_is_from": "the Materials Project"}], "energy_above_that_mixture_meV_per_atom": 59}, "notes_on_the_results": {"notes": ["Through its 8 P, Ba shares faces with 4 Ba, edges with 6 Ge, and corners with 12 Ba and 4 Ge. Through its 4 P, Ge shares edges with 6 Ba, and corners with 4 Ba and 4 Ge (Ge–P–Ge 123°).", "The relaxed crystal is itself among the listed phases, one built by analogy.", "No moments survive from a start with parallel spins.", "The band gap is indirect, from Γ to a point near k = (0.65, 0, 0). The least direct gap lies at Γ. Here k is in the reciprocal axes of the conventional cell.", "At its size, the gap in r²SCAN+rVV10 is typically 20 to 40% too narrow, by our tests, and can be under half the real one."], "on_the_method": {"known_error": "On compounds with a large volume per atom in our tests, it missed measured formation enthalpies by 0.06 eV per atom and volumes by 1.7% on average. Its competing phases and elements may have used any of our builds. Put on one zero, their energies agreed within 0.13 meV per atom in nine of ten, but about one magnetic run in fifty ended in another state."}}, "run_times": {"relaxation_and_ground_state": ["The learned potential PET-MAD, first guess at the structure, which DFT may not use (8 atoms): 11 s on 4 vCPUs (AMD EPYC).", "r²SCAN+rVV10 single point, 2 runs (8 atoms): 9 s (192 k-points) and 10 s (75 k-points, spin-polarised) on 4 vCPUs (AMD EPYC).", "r²SCAN+rVV10 relaxation (8 atoms, 5×5×5 k-mesh, 5 steps): 12 s on 4 vCPUs (AMD EPYC).", "r²SCAN+rVV10 single point with band energies, 2 runs (8 atoms, 5×5×5 k-mesh): 8 s (bands at 10 k-points) and 14 s (bands at 67 k-points) on 4 vCPUs (AMD EPYC).", "Together these used 4.3 vCPU-minutes."]}}